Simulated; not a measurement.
{"formula": "La0.75Y0.25VO3", "space_group": "P2_1/c", "property": "random alloy", "of": {"alloy": "La1-xYxVO3", "x": 0.25}, "method": {"name": "r²SCAN+U (U = 1 eV on V) on a special quasirandom cell of 80 atoms, at 0 K and without the entropy of mixing; the gap is HSE06's without spin–orbit coupling, from that cell's highest filled level to its lowest empty one", "program": "The DFT code, and icet 4.0 for the arrangement", "known_error": "In our tests on seven magnetic oxides of Ti or V, HSE06's gap was 0.9 to 2.2 eV wider than the measured one."}, "notes": ["The gap is that of one small arrangement, whose outermost levels may lie on a few atoms, so it can differ in a larger cell.", "In our tests two codes' mixing energies differed by up to 1.3 meV per atom, which here would be 0.03 eV in the interaction parameter.", "r²SCAN+U can choose the wrong magnetic order for an end member, or give one to a crystal that really has none.", "The cell holds only 4 Y atoms, so it is a rough stand-in for a random alloy.", "The formation energy is relative to double hcp La, hcp Y (ferromagnetic in r²SCAN, unlike the real metal; the moments lower that metal by about 40 meV per Y atom), V's fitted energy and O₂'s fitted energy."], "values": {"band_gap_eV": 2.61, "mixing_energy_meV_per_atom": 13.8, "interaction_parameter_eV_per_shared_site": 0.369, "formation_energy_eV_per_atom": -3.258, "net_spin_moment_μB_per_atom": 0.0, "mean_sizes_of_spin_moments_in_atomic_spheres_μB": {"V": 1.49}, "density_g_per_cm3": 6.25, "volume_Å3_per_atom": 11.97, "volume_above_vegards_law_percent": 0.4}, "structure": {"cell": {"a": 5.484, "b": 5.549, "c": 9.566, "beta": 124.66}, "sites": [[{"La": 0.75, "Y": 0.25}, "4e", 0.2407, 0.0422, 0.7499], ["V", "2a", 0, 0, 0], ["V", "2d", 0.5, 0, 0.5], ["O", "4e", 0.1604, 0.2128, 0.4541], ["O", "4e", 0.2426, 0.7094, 0.4548], ["O", "4e", 0.3394, 0.0216, 0.2548]], "relaxed_in": "r²SCAN+U", "starting_structure": "one between the relaxed LaVO3 and YVO3, both begun in the structure of LaVO3, which is a measured one from the Crystallography Open Database"}, "ground_state": {"method": "r²SCAN+U", "program": "dft", "energy_above_hull_meV_per_atom": 14}, "notes_on_the_results": {"notes": ["The cell's spins were started in the antiferromagnetic order that was found for LaVO3, with its ions' orbitals filled as in the end members. Another cell, which was started in YVO3's order, gave a mixing energy of 16.3 meV per atom, at x = 0.25. No other start was tried, so a lower state may exist, and a real alloy's spins may be disordered. The mixing energy is taken from each end member's own lowest state, which for YVO3 is ferromagnetic.", "The structure is the supercell's average, in LaVO3's symmetry, and the atoms lie up to 0.17 Å from its sites. A learned potential took the relaxation's first steps, and DFT finished it."]}, "run_times": {"this_property": ["r²SCAN+U single point, 22 runs (20 atoms): from 9 s (36 k-points, light settings) to 75 s (36 k-points, spin-polarised) on 4 vCPUs, summing to 13 min.", "r²SCAN+U single point, 42 runs (spin-polarised): from 11 s (20 atoms, 36 k-points, light settings) to 15 min (80 atoms, 48 k-points) on 16 vCPUs, summing to 53 min.", "r²SCAN+U search for the lowest filling of the orbitals, 6 runs (20 atoms, spin-polarised, light settings): from 95 s (12 k-points) to 5.2 min (18 k-points) on 4 vCPUs, summing to 17 min.", "r²SCAN+U relaxation, 4 runs (20 atoms, 36 k-points, spin-polarised): from 51 s (5 steps) to 4.1 min (14 steps) on 4 vCPUs (Intel Xeon), summing to 7.8 min.", "r²SCAN+U relaxation, 2 runs (20 atoms, 150 k-points, spin-polarised, 2 steps): 4 to 8 s each on one H100 GPU.", "r²SCAN+U relaxation, 9 runs (spin-polarised): from 18 s (20 atoms, 48 k-points, 2 steps) to 17 min (80 atoms, 3×3×3 k-mesh, 8 steps) on 16 vCPUs (AMD EPYC), summing to 33 min.", "r²SCAN+U single point with band energies, 5 runs (spin-polarised): from 21 s (20 atoms, 200 k-points, bands at 24 k-points) to 12 min (80 atoms, 48 k-points, bands at 37 k-points) on 16 vCPUs, summing to 25 min.", "r²SCAN+U single point with band energies, 2 runs (20 atoms, 150 k-points, spin-polarised): 47 s (bands at 30 k-points) and 94 s (bands at 52 k-points) on 4 vCPUs.", "The learned potential PET-OMat, first guess at the structure, which DFT may not use (20 atoms): 10 s on 4 vCPUs (AMD EPYC).", "The learned potential PET-OMat, relaxations of the shaken end members, with the choice of their supercell (80 atoms): 37 s on 4 vCPUs (AMD EPYC).", "icet and the learned potential PET-OMat, search for a special quasirandom structure, and its relaxation to start DFT from (80 atoms): 38 s on 4 vCPUs (AMD EPYC).", "r²SCAN+U relaxation, unconverged, 4 runs (80 atoms, 3×3×3 k-mesh, spin-polarised): from 17 min to 24 min (both of those: 6 steps) on 16 vCPUs, summing to 85 min.", "r²SCAN+U relaxation, with its SCF unconverged (80 atoms, 3×3×3 k-mesh, spin-polarised): 33 min on 16 vCPUs (AMD EPYC).", "r²SCAN+U relaxation, unconverged (80 atoms, 3×3×3 k-mesh, spin-polarised, 6 steps): 5.5 h on 32 vCPUs (AMD EPYC).", "HSE06 single point with band energies (80 atoms, 8 k-points, bands at 1 k-point, spin-polarised): 11 min on 32 vCPUs (AMD EPYC).", "Together these used 245 vCPU-hours and 13 s of an H100.", "Its runs, timed or not, include those on its pure end members."]}}